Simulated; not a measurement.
{"formula": "Ag2ZnBr2Cl2", "space_group": "Pmn2_1", "property": "electric field gradients and quadrupole couplings", "method": {"name": "r²SCAN+rVV10", "program": "dft", "known_error": "In our tests on 74 crystals, 83 quadrupole couplings of various elements lay typically 10% from the measured ones, and within 25% four times in five, though small ones can be far off."}, "notes": ["The gradients are for atoms at rest. Vzz is the tensor's principal value of largest size. A coupling is the size of eQVzz/h, for the isotope's tabulated quadrupole moment Q (Stone, IAEA, INDC(NDS)-0833, 2021). A site's number counts its element's sites in the structure's order.", "The remaining notes are on the crystal's structure and ground state.", "r²SCAN+rVV10 puts Cu's and Ag's filled d levels too high, so such a compound's gap is typically 1 to 2 eV too narrow, and can close."], "caution": "The crystal's structure or ground state is in some doubt; see the notes after the results.", "values": {"sites": {"Ag": {"Vzz_1e21_V_per_m2": -5.39, "asymmetry": 0.61}, "Zn": {"Vzz_1e21_V_per_m2": -1.7, "asymmetry": 0.29, "isotope": "67Zn", "quadrupole_coupling_size_MHz": 5.01, "highest_NQR_line_MHz": 1.48}, "Br": {"Vzz_1e21_V_per_m2": -15.7, "asymmetry": 0.75, "isotope": "79Br", "quadrupole_coupling_size_MHz": 118, "highest_NQR_line_MHz": 64.0}, "Cl1": {"Vzz_1e21_V_per_m2": 8.94, "asymmetry": 0.24, "Vzz_axis": "along b", "isotope": "35Cl", "quadrupole_coupling_size_MHz": 17.7, "highest_NQR_line_MHz": 8.91}, "Cl2": {"Vzz_1e21_V_per_m2": 8.37, "asymmetry": 0.75, "Vzz_axis": "along c (towards a neighbouring Zn)", "isotope": "35Cl", "quadrupole_coupling_size_MHz": 16.5, "highest_NQR_line_MHz": 9.01}}}, "structure": {"cell": {"a": 7.644, "b": 7.388, "c": 6.434}, "sites": [["Ag", "4b", 0.206, 0.1922, 0], ["Zn", "2a", 0, 0.6855, 0.0197], ["Br", "4b", 0.2632, 0.8414, 0.9181], ["Cl", "2a", 0, 0.4219, 0.8362], ["Cl", "2a", 0, 0.6468, 0.3659]], "relaxed_in": "r²SCAN+rVV10", "starting_structure": "a calculated one, made by putting other elements into a structure from the Materials Project or the Crystallography Open Database and relaxing it with the learned potential PET-OMat"}, "ground_state": {"method": "r²SCAN+rVV10", "program": "dft", "energy_above_hull_meV_per_atom": 54, "magnetic_order": "none"}, "notes_on_the_results": {"notes": ["By Löwdin's projections, Cl1's p orbital along the axis of Vzz holds 1.79 electrons, and the two across it 1.90 each on average; Cl2's p orbital along the axis of Vzz holds 1.81 electrons, and the two across it 1.92 each on average. These counts move charge from anions to cations, so they compare only between sites with like neighbours, and to about 0.03 electron. In our tests an imbalance of under 0.2 electron followed the gradient poorly.", "The remaining notes are on the crystal's structure and ground state.", "The crystal's relaxation moved far from the starting structure."]}, "run_times": {"this_property": ["r²SCAN+rVV10 single point with electric field gradients (14 atoms, 120 k-points): 47 s on 4 vCPUs (Intel Xeon).", "r²SCAN+rVV10 single point (14 atoms, 120 k-points): 2.5 min on 4 vCPUs (Intel Xeon).", "Together these used 13 vCPU-minutes."]}}